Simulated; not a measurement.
{"formula": "ScNi4Bi", "space_group": "F-43m", "property": "magnetic moments under pressure", "method": {"name": "r²SCAN, from cells of slightly less and more volume with the shape and atoms relaxed, at 0 K", "program": "dft", "known_error": "In our tests of r²SCAN on three strongly magnetic metals, the net moment's fall with pressure was within 12% of the measured one in two of them, but three times too small in YFe₂, and in 29 crystals whose d ln m/d ln V was 1 or more, another meta-GGA found no magnetic order in half, and typically differed by a factor of two in the rest."}, "notes": ["The values leave out spin–orbit coupling."], "caution": "Some of these results are doubtful; see the notes after them.", "structure": {"cell": {"a": 6.95}, "sites": [["Sc", "4a", 0, 0, 0], ["Ni", "16e", 0.6259, 0.6259, 0.6259], ["Bi", "4c", 0.25, 0.25, 0.25]], "relaxed_in": "r²SCAN", "starting_structure": "a calculated one from the Alexandria database"}, "values": {"log_moment_slope_with_log_volume": null, "hydrostatic_bulk_modulus_GPa": 126}, "ground_state": {"method": "r²SCAN", "program": "dft", "energy_above_hull_meV_per_atom": 144, "magnetic_order": "ferromagnetic", "kind_of_order_is_decided_in_this_method": false}, "notes_on_the_results": {"notes": ["With 2% less and more volume (steps of 0.02 in ln V), and the shape and atoms relaxed, in the same magnetic order, the pressure changes by +2.91 and −2.13 GPa, which is a bulk modulus of 126 GPa.", "The integral of the spin density's size, which is 0.27 μB per atom, changes by −16.83% when squeezed and by +52.69% when stretched. Those make no single slope, as where the spin state changes. The squeezed side alone gives a d ln m/d ln V of 8.42 and the stretched side 26.35, and neither counts as a result.", "The remaining notes are on the crystal's structure and ground state.", "The magnetic order is undecided, since the lowest states are too close to rank with confidence. DFT often gives a metal weak moments that the real one lacks, so this one's may not be real."]}, "run_times": {"this_property": ["r²SCAN relaxation in a fixed cell, 3 runs (6 atoms, 1,024 k-points, spin-polarised): from 13 s (3 steps) to 22 s (1 step) on 16 vCPUs (Intel Xeon), summing to 53 s."]}}